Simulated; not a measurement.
{"material": "TiCr₂ on AlGaAs₂(001)", "family": "metallic compounds on III–V and II–VI semiconductors", "design": {"semiconductor": "AlGaAs2", "face": "(001)", "contact": "TiCr2"}, "name": "TiCr₂ on AlGaAs₂(001)", "semiconductor": "AlGaAs2", "semiconductor_face": "(001)", "contact": "TiCr2", "contact_structure": "relaxed from COD 1525361", "contact_space_group": "P6_3/mmc", "spin": "none, so any magnetic order is left out", "terminating_element": null, "segregated_element": null, "method": "Periodic cells of alternating semiconductor and contact, each with two interfaces and its own orientation of the contact, which takes the strain. The learned potential PET-MAD chose each cell's endings and arrangement. Our DFT code then relaxed all but the semiconductor's middle in r²SCAN (PAW, 480 eV). A barrier joins r²SCAN's Fermi level to the bulk's HSE06 band edges through the electrostatic potential in that middle, with spin–orbit coupling in the valence edge. It and the interface energy are means of the cell's two interfaces. The interface energy is against the bulk semiconductor and the strained contact, whose strain energy is the learned potential's, at the chemical potentials given, which are in the middle of any range that is left free, and against the pure element for any added atoms. That with no reservoir has each cell at the potentials that favour it least, of those that the two crystals allow with the difference between the two mixed elements held as given. A relaxation has settled once its forces are under 0.12 eV/Å and the next step promises under 0.03 eV, or once they are under 0.35 eV/Å and two steps have gained under 0.03 eV.", "check_against_measurements": {"summary": "This method failed its comparison with measurements on such contacts. Against 47 published barriers of cleanly laid contacts on III–V crystals, nearly all pure metals and two on an antimony-covered face, it was 0.30 eV off (root mean square), and 0.19 eV too low on average. The difference between two contacts on one crystal was 0.22 eV off, which is worse than the 0.17 eV of predicting none, though the difference between two semiconductors under one metal did beat that. These compounds, the ordered alloys and interface energies are unchecked. So these values are this method's, and aren't known to be a real contact's.", "properties": {}}, "notes": ["arsenic's chemical potential is against its layers as r²SCAN relaxed them, which lie much further apart than in grey arsenic", "every interface is clean and at 0 K; the search lets the outer 3 to 4 Å of each crystal mix, which for a reactive metal can take up most or all of the contact, as that may be only 11 Å thick", "the search is short and can miss the lowest arrangement, and the barriers have no image lowering or band bending", "the k-mesh is shifted to leave out the zone's centre, so states at a band's very edge aren't sampled; a negative barrier means that the Fermi level lies in the band, and its size is rough", "VASP supplied the band edges' small steps from the k-mesh to the true extrema, and the spin–orbit shift", "the two mixed elements' chemical potentials differ as the energies of formation of AlAs and GaAs do, or as nearly as the contact allows", "AlGaAs₂ is an ordered crystal, which stands for the alloy with equal parts", "a parent compound's calculated gap is 0.2 to 0.4 eV too narrow, so this crystal's is probably narrower than the real alloy's"], "caution": "Some of these results are doubtful; see the notes after them.", "electron_barrier_eV": 0.76, "hole_barrier_eV": 0.98, "hse06_band_gap_eV": 1.74, "interface_energy_J_per_m2": 0.41, "interface_energy_with_no_reservoir_J_per_m2": 0.75, "values_are": "means over the cells", "cells_without_a_result": 0, "barrier_standard_error_eV": 0.15, "barrier_standard_error_is": "from the difference between a cell's two interfaces", "chemical_potentials_against_the_elements_eV": {"Al": -0.79, "Ga": -0.45, "As": -0.45, "Ti": -0.12, "Cr": -0.06}, "cells": [{"contact_face": "(0001)", "contact_strains_percent": [-0.8, -4.5], "area_angstrom2": 96.7, "formula": "Al24As55Cr83Ga24Ti50", "electron_barrier_eV": 0.76, "hole_barrier_eV": 0.98, "interface_energy_J_per_m2": 0.41, "rough_electron_barriers_at_the_semiconductors_upper_and_lower_faces_from_the_field_in_its_middle_eV": [0.91, 0.61], "k_mesh": [4, 2, 1], "largest_force_eV_per_angstrom": 0.048, "relaxation_settled": true, "thickest_mixed_layer_angstrom": 2.4, "contact_atoms": 133, "contact_atoms_over_3.6_angstrom_from_the_semiconductors": 96, "structure_from_the_learned_potential": {"lattice_angstrom": [[-8.029, 0.0, 0.0], [-4.015, -12.044, 0.0], [-2.295, -5.958, 41.977]], "species": ["Cr", "Cr", "Cr", "Cr", "Cr", "Cr", "Cr", "Cr", "Cr", "Cr", "Cr", "Cr", "Cr", "Cr", "Cr", "Ti", "Ti", "Ti", "Ti", "Ti", "Cr", "Cr", "As", "As", "Cr", "Ti", "Cr", "Ti", "Ti", "Ti", "As", "As", "As", "As", "Al", "Al", "Al", "Ti", "Al", "Al", "Al", "As", "As", "As", "As", "As", "As", "Ga", "Ga", "Ga", "Ga", "Ga", "Ga", "As", "As", "As", "As", "As", "As", "Al", "Al", "Al", "Al", "Al", "Al", "As", "As", "As", "As", "As", "As", "Ga", "Ga", "Ga", "Ga", "Ga", "Ga", "As", "As", "As", "As", "As", "As", "Al", "Al", "Al", "Al", "Al", "Al", "As", "As", "As", "As", "As", "As", "Ga", "Ga", "Ga", "Ga", "Ga", "Ga", "As", "As", "As", "As", "As", "As", "Al", "Al", "Al", "Al", "Al", "Al", "As", "As", "As", "As", "As", "As", "Ga", "Ga", "Ga", "Ga", "Ga", "Ga", "As", "As", "As", "As", "As", "As", "Ti", "Ti", "Ti", "Ti", "Ti", "Cr", "Cr", "Cr", "Cr", "As", "Ti", "Ti", "Ti", "Ti", "Ti", "Cr", "Cr", "Cr", "Cr", "Cr", "Cr", "Cr", "Cr", "Cr", "Cr", "Cr", "Cr", "Cr", "Cr", "Cr", "Ti", "Ti", "Ti", "Ti", "Ti", "Cr", "Cr", "Cr", "Cr", "Cr", "Ti", "Ti", "Ti", "Ti", "Ti", "Cr", "Cr", "Cr", "Cr", "Cr", "Cr", "Cr", "Cr", "Cr", "Cr", "Cr", "Cr", "Cr", "Cr", "Cr", "Ti", "Ti", "Ti", "Ti", "Ti", "Cr", "Cr", "Cr", "Cr", "Cr", "Ti", "Ti", "Ti", "Ti", "Ti", "Cr", "Cr", "Cr", "Cr", "Cr", "Cr", "Cr", "Cr", "Cr", "Cr", "Cr", "Cr", "Cr", "Cr", "Cr", "Ti", "Ti", "Ti", "Ti", "Ti", "Cr", "Cr", "Cr", "Cr", "Cr", "Ti", "Ti", "Ti", "Ti", "Ti"], "cartesian_positions_angstrom": [[-3.656, -10.816, -14.856], [-7.647, -1.144, -14.855], [-5.653, -11.992, -14.768], [-7.564, -5.967, -14.702], [-9.59, -9.584, -14.745], [-7.582, -3.589, -14.729], [-7.603, -8.428, -14.704], [-9.57, -4.772, -14.704], [-5.55, -2.392, -14.72], [-3.562, -6.04, -14.675], [-3.56, -3.565, -14.682], [-5.532, -7.216, -14.656], [-3.593, -8.384, -14.678], [-7.616, -10.783, -14.691], [-3.598, -1.181, -14.683], [-9.692, -11.992, -13.514], [-1.538, -2.274, -13.267], [-9.56, -7.174, -13.22], [-5.454, -4.795, -13.207], [-5.591, -9.668, -13.186], [-11.077, -9.79, -12.704], [-6.952, -2.135, -12.688], [-4.3, -11.996, -12.64], [-6.928, -7.234, -12.568], [-2.892, -4.881, -12.547], [-8.233, -4.719, -12.408], [-6.886, -11.962, -12.344], [-8.293, -9.703, -12.295], [-4.219, -2.321, -12.292], [-4.207, -7.255, -12.201], [-5.079, -0.032, -11.128], [-10.211, -8.404, -10.986], [-6.293, -3.723, -10.981], [-1.835, -3.425, -10.949], [-9.971, -6.054, -10.404], [-6.044, -10.457, -10.346], [-6.069, -6.2, -10.194], [-4.021, -4.301, -10.176], [-2.196, -1.153, -10.099], [-6.027, -1.742, -9.573], [-9.939, -10.314, -9.543], [-8.067, -6.066, -8.73], [-4.138, -10.176, -8.595], [-3.981, -6.111, -8.557], [-8.203, -1.806, -8.542], [-7.806, -10.034, -8.485], [-3.922, -2.0, -8.41], [-8.051, -3.989, -7.286], [-8.016, -7.989, -7.148], [-4.029, -8.162, -7.132], [-8.005, -11.985, -6.993], [-4.052, -12.015, -6.994], [-3.983, -4.065, -7.014], [-10.034, -8.038, -5.722], [-1.935, -4.031, -5.697], [-6.022, -8.016, -5.698], [-6.075, -4.015, -5.737], [-10.044, -12.031, -5.644], [-6.025, -12.047, -5.593], [-10.037, -10.037, -4.256], [-2.007, -6.022, -4.256], [-6.022, -10.037, -4.256], [-6.022, -6.022, -4.256], [-6.022, -2.007, -4.256], [-2.007, -2.007, -4.256], [-8.029, -10.037, -2.844], [-8.029, -6.022, -2.844], [-4.015, -10.037, -2.844], [-4.015, -6.022, -2.844], [-4.015, -2.007, -2.844], [-8.029, -2.007, -2.844], [-8.029, -8.029, -1.422], [-8.029, -4.015, -1.422], [-4.015, -8.029, -1.422], [-4.015, -4.015, -1.422], [-8.029, -12.044, -1.422], [0.0, 0.0, -1.422], [-10.037, -8.029, 0.0], [-2.007, -4.015, 0.0], [-6.022, -8.029, 0.0], [-6.022, -4.015, 0.0], [-10.037, -12.044, 0.0], [-6.022, -12.044, 0.0], [-10.037, -10.037, 1.411], [-2.007, -6.022, 1.411], [-6.022, -10.037, 1.411], [-6.022, -6.022, 1.411], [-6.022, -2.007, 1.411], [-2.007, -2.007, 1.411], [-8.029, -10.037, 2.822], [-8.029, -6.022, 2.822], [-4.015, -10.037, 2.822], [-4.015, -6.022, 2.822], [-4.015, -2.007, 2.822], [-8.029, -2.007, 2.822], [-8.029, -8.029, 4.245], [-8.029, -4.015, 4.245], [-4.015, -8.029, 4.245], [-4.015, -4.015, 4.245], [-8.029, -12.044, 4.245], [0.0, 0.0, 4.245], [-10.028, -8.051, 5.708], [-2.001, -4.016, 5.646], [-6.02, -8.057, 5.664], [-6.036, -4.022, 5.626], [-10.029, -12.006, 5.71], [-6.027, -12.02, 5.707], [-6.108, -2.026, 7.012], [-6.113, -6.026, 7.014], [-2.026, -2.024, 7.052], [-9.915, -6.005, 7.066], [-5.997, -10.012, 7.151], [-9.987, -10.025, 7.206], [-4.027, -6.0, 8.304], [-4.099, -2.135, 8.387], [-8.07, -2.0, 8.501], [-7.979, -6.266, 8.513], [-4.009, -10.112, 8.618], [-7.94, -10.037, 8.712], [-7.961, -4.155, 9.641], [-3.977, -7.939, 9.726], [-4.087, -0.189, 9.804], [-4.065, -4.121, 9.836], [-0.18, -0.097, 10.118], [-7.892, -8.816, 10.938], [-1.949, -4.608, 11.2], [-10.059, -7.344, 11.238], [-5.832, -7.45, 11.286], [-10.008, -11.832, 11.399], [-6.08, -3.983, 11.402], [-2.696, -1.306, 11.59], [-7.797, -5.903, 12.608], [-7.949, -1.039, 12.72], [-3.798, -3.513, 12.723], [-7.872, -10.955, 12.844], [-3.86, -8.328, 12.808], [-5.232, -5.858, 12.997], [-5.153, -1.279, 13.083], [-1.141, -3.397, 13.072], [-9.167, -8.492, 13.089], [-5.172, -10.692, 13.141], [-2.531, -5.934, 13.618], [-6.595, -8.406, 13.635], [-10.527, -10.763, 13.752], [-6.574, -3.463, 13.817], [-2.516, -1.135, 14.018], [-6.575, -5.943, 15.105], [-8.535, -7.12, 15.106], [-8.535, -4.755, 15.115], [-6.558, -1.097, 15.181], [-4.54, -7.143, 15.139], [-4.524, -4.728, 15.15], [-10.574, -8.336, 15.171], [-2.534, -3.548, 15.19], [-8.542, -9.589, 15.198], [-4.522, -2.366, 15.226], [-8.553, -11.955, 15.245], [-4.499, -11.952, 15.244], [-8.523, -2.285, 15.234], [-4.519, -9.488, 15.222], [-6.568, -10.749, 15.251], [-6.557, -8.331, 16.676], [-2.526, -5.932, 16.652], [-6.552, -3.526, 16.713], [-2.522, -1.119, 16.797], [-10.556, -10.74, 16.723], [-5.203, -10.729, 17.209], [-9.219, -8.327, 17.169], [-5.207, -5.934, 17.157], [-1.186, -3.536, 17.19], [-5.204, -1.11, 17.22], [-3.856, -8.32, 17.693], [-7.873, -5.933, 17.654], [-3.859, -3.534, 17.696], [-7.857, -1.11, 17.721], [-7.878, -10.734, 17.724], [-5.884, -7.153, 19.188], [-1.868, -4.753, 19.192], [-5.881, -2.344, 19.221], [-5.879, -11.969, 19.236], [-9.898, -9.558, 19.213], [-7.857, -8.329, 19.197], [-3.84, -5.926, 19.192], [-7.854, -3.522, 19.208], [-3.838, -1.109, 19.24], [-3.839, -10.736, 19.219], [-5.882, -9.507, 19.212], [-9.895, -7.104, 19.19], [-5.882, -4.705, 19.199], [-1.864, -2.294, 19.233], [-9.895, -11.92, 19.231], [-3.858, -8.334, 20.721], [-7.872, -5.929, 20.706], [-3.858, -3.52, 20.729], [-7.869, -1.108, 20.744], [-7.872, -10.742, 20.745], [-5.204, -10.745, 21.232], [-9.219, -8.337, 21.215], [-5.207, -5.928, 21.208], [-1.19, -3.519, 21.219], [-5.203, -1.109, 21.238], [-6.549, -8.337, 21.709], [-2.537, -5.926, 21.695], [-6.548, -3.516, 21.713], [-2.533, -1.108, 21.738], [-10.561, -10.744, 21.727], [-4.535, -7.158, 23.215], [-8.547, -4.744, 23.205], [-4.531, -2.327, 23.252], [-4.523, -11.971, 23.254], [-8.538, -9.57, 23.243], [-10.594, -8.336, 23.222], [-6.574, -5.925, 23.218], [-2.566, -3.509, 23.23], [-6.569, -1.103, 23.254], [-6.568, -10.746, 23.254], [-4.53, -9.521, 23.237], [-8.548, -7.112, 23.21], [-4.536, -4.691, 23.221], [-8.541, -2.284, 23.244], [-8.538, -11.927, 23.263], [-6.548, -8.343, 24.75], [-2.561, -5.92, 24.706], [-6.552, -3.51, 24.746], [-2.523, -1.109, 24.78], [-10.553, -10.744, 24.759], [-5.193, -10.746, 25.282], [-9.221, -8.347, 25.234], [-5.226, -5.921, 25.237], [-1.199, -3.503, 25.232], [-5.194, -1.102, 25.298], [-3.876, -8.333, 25.731], [-7.876, -5.925, 25.663], [-3.884, -3.501, 25.746], [-7.866, -1.102, 25.766], [-7.847, -10.757, 25.78]]}, "structure_relaxed_in_r2scan": {"lattice_angstrom": [[-8.029, 0.0, 0.0], [-4.015, -12.044, 0.0], [-2.3, -5.955, 41.966]], "species": ["Cr", "Cr", "Cr", "Cr", "Cr", "Cr", "Cr", "Cr", "Cr", "Cr", "Cr", "Cr", "Cr", "Cr", "Cr", "Ti", "Ti", "Ti", "Ti", "Ti", "Cr", "Cr", "As", "As", "Cr", "Ti", "Cr", "Ti", "Ti", "Ti", "As", "As", "As", "As", "Al", "Al", "Al", "Ti", "Al", "Al", "Al", "As", "As", "As", "As", "As", "As", "Ga", "Ga", "Ga", "Ga", "Ga", "Ga", "As", "As", "As", "As", "As", "As", "Al", "Al", "Al", "Al", "Al", "Al", "As", "As", "As", "As", "As", "As", "Ga", "Ga", "Ga", "Ga", "Ga", "Ga", "As", "As", "As", "As", "As", "As", "Al", "Al", "Al", "Al", "Al", "Al", "As", "As", "As", "As", "As", "As", "Ga", "Ga", "Ga", "Ga", "Ga", "Ga", "As", "As", "As", "As", "As", "As", "Al", "Al", "Al", "Al", "Al", "Al", "As", "As", "As", "As", "As", "As", "Ga", "Ga", "Ga", "Ga", "Ga", "Ga", "As", "As", "As", "As", "As", "As", "Ti", "Ti", "Ti", "Ti", "Ti", "Cr", "Cr", "Cr", "Cr", "As", "Ti", "Ti", "Ti", "Ti", "Ti", "Cr", "Cr", "Cr", "Cr", "Cr", "Cr", "Cr", "Cr", "Cr", "Cr", "Cr", "Cr", "Cr", "Cr", "Cr", "Ti", "Ti", "Ti", "Ti", "Ti", "Cr", "Cr", "Cr", "Cr", "Cr", "Ti", "Ti", "Ti", "Ti", "Ti", "Cr", "Cr", "Cr", "Cr", "Cr", "Cr", "Cr", "Cr", "Cr", "Cr", "Cr", "Cr", "Cr", "Cr", "Cr", "Ti", "Ti", "Ti", "Ti", "Ti", "Cr", "Cr", "Cr", "Cr", "Cr", "Ti", "Ti", "Ti", "Ti", "Ti", "Cr", "Cr", "Cr", "Cr", "Cr", "Cr", "Cr", "Cr", "Cr", "Cr", "Cr", "Cr", "Cr", "Cr", "Cr", "Ti", "Ti", "Ti", "Ti", "Ti", "Cr", "Cr", "Cr", "Cr", "Cr", "Ti", "Ti", "Ti", "Ti", "Ti"], "cartesian_positions_angstrom": [[-3.637, -10.823, -14.815], [-7.647, -1.165, -14.823], [-5.673, -12.005, -14.729], [-7.573, -5.946, -14.71], [-9.571, -9.595, -14.747], [-7.587, -3.594, -14.732], [-7.591, -8.426, -14.704], [-9.573, -4.77, -14.705], [-5.548, -2.4, -14.731], [-3.568, -6.037, -14.681], [-3.565, -3.584, -14.692], [-5.533, -7.224, -14.65], [-3.58, -8.384, -14.672], [-7.615, -10.798, -14.686], [-3.601, -1.196, -14.691], [-9.681, -12.01, -13.517], [-1.556, -2.278, -13.262], [-9.564, -7.176, -13.247], [-5.484, -4.797, -13.25], [-5.577, -9.683, -13.189], [-11.087, -9.81, -12.713], [-6.966, -2.117, -12.707], [-4.296, -12.007, -12.585], [-6.949, -7.208, -12.563], [-2.914, -4.928, -12.588], [-8.254, -4.705, -12.449], [-6.873, -11.985, -12.365], [-8.302, -9.722, -12.362], [-4.261, -2.364, -12.352], [-4.213, -7.243, -12.222], [-5.029, -0.061, -11.121], [-10.223, -8.406, -11.008], [-6.348, -3.735, -11.011], [-1.924, -3.45, -10.966], [-9.98, -6.076, -10.402], [-6.055, -10.422, -10.37], [-6.097, -6.214, -10.262], [-4.1, -4.39, -10.215], [-2.208, -1.184, -10.072], [-6.035, -1.779, -9.599], [-9.958, -10.322, -9.584], [-8.062, -6.082, -8.746], [-4.152, -10.173, -8.59], [-3.912, -6.077, -8.487], [-8.208, -1.817, -8.524], [-7.827, -10.039, -8.487], [-3.942, -2.001, -8.379], [-8.028, -4.006, -7.296], [-8.018, -7.998, -7.15], [-4.023, -8.157, -7.133], [-8.024, -11.98, -6.997], [-4.065, -12.011, -6.989], [-3.948, -4.056, -6.995], [-10.033, -8.039, -5.714], [-1.906, -4.026, -5.681], [-6.021, -8.017, -5.696], [-6.058, -4.016, -5.732], [-10.055, -12.03, -5.638], [-6.044, -12.045, -5.592], [-10.037, -10.037, -4.256], [-2.007, -6.022, -4.256], [-6.022, -10.037, -4.256], [-6.022, -6.022, -4.256], [-6.022, -2.007, -4.256], [-2.007, -2.007, -4.256], [-8.029, -10.037, -2.844], [-8.029, -6.022, -2.844], [-4.015, -10.037, -2.844], [-4.015, -6.022, -2.844], [-4.015, -2.007, -2.844], [-8.029, -2.007, -2.844], [-8.029, -8.029, -1.422], [-8.029, -4.015, -1.422], [-4.015, -8.029, -1.422], [-4.015, -4.015, -1.422], [-8.029, -12.044, -1.422], [0.0, 0.0, -1.422], [-10.037, -8.029, 0.0], [-2.007, -4.015, 0.0], [-6.022, -8.029, 0.0], [-6.022, -4.015, 0.0], [-10.037, -12.044, 0.0], [-6.022, -12.044, 0.0], [-10.037, -10.037, 1.411], [-2.007, -6.022, 1.411], [-6.022, -10.037, 1.411], [-6.022, -6.022, 1.411], [-6.022, -2.007, 1.411], [-2.007, -2.007, 1.411], [-8.029, -10.037, 2.822], [-8.029, -6.022, 2.822], [-4.015, -10.037, 2.822], [-4.015, -6.022, 2.822], [-4.015, -2.007, 2.822], [-8.029, -2.007, 2.822], [-8.029, -8.029, 4.245], [-8.029, -4.015, 4.245], [-4.015, -8.029, 4.245], [-4.015, -4.015, 4.245], [-8.029, -12.044, 4.245], [0.0, 0.0, 4.245], [-10.034, -8.054, 5.698], [-2.006, -4.015, 5.638], [-6.014, -8.053, 5.658], [-6.033, -4.025, 5.616], [-10.032, -12.002, 5.697], [-6.027, -12.009, 5.693], [-6.103, -2.027, 7.005], [-6.112, -6.023, 7.023], [-2.026, -2.015, 7.042], [-9.934, -6.004, 7.069], [-5.984, -10.008, 7.159], [-9.995, -10.027, 7.213], [-4.036, -5.979, 8.341], [-4.094, -2.123, 8.374], [-8.066, -2.0, 8.482], [-7.992, -6.273, 8.509], [-4.002, -10.112, 8.641], [-7.938, -10.017, 8.695], [-7.942, -4.154, 9.642], [-3.988, -7.926, 9.776], [-4.05, -0.173, 9.803], [-4.054, -4.078, 9.885], [-0.151, -0.116, 10.143], [-7.899, -8.85, 10.95], [-1.921, -4.629, 11.221], [-10.042, -7.316, 11.258], [-5.861, -7.415, 11.324], [-9.95, -11.807, 11.4], [-6.114, -3.893, 11.427], [-2.626, -1.345, 11.564], [-7.803, -5.892, 12.717], [-7.916, -1.08, 12.732], [-3.798, -3.521, 12.754], [-7.858, -10.949, 12.87], [-3.849, -8.305, 12.812], [-5.172, -5.83, 13.016], [-5.152, -1.299, 13.098], [-1.121, -3.343, 13.072], [-9.151, -8.491, 13.123], [-5.164, -10.685, 13.12], [-2.519, -5.937, 13.643], [-6.598, -8.369, 13.691], [-10.535, -10.761, 13.768], [-6.548, -3.486, 13.855], [-2.518, -1.135, 13.993], [-6.576, -5.934, 15.139], [-8.543, -7.117, 15.138], [-8.536, -4.749, 15.142], [-6.548, -1.101, 15.187], [-4.539, -7.131, 15.128], [-4.512, -4.721, 15.147], [-10.569, -8.334, 15.162], [-2.526, -3.552, 15.189], [-8.533, -9.593, 15.194], [-4.518, -2.356, 15.219], [-8.544, -11.958, 15.222], [-4.497, -11.966, 15.227], [-8.527, -2.289, 15.209], [-4.516, -9.482, 15.204], [-6.572, -10.752, 15.238], [-6.553, -8.331, 16.684], [-2.535, -5.933, 16.671], [-6.552, -3.531, 16.715], [-2.527, -1.12, 16.778], [-10.561, -10.74, 16.718], [-5.205, -10.734, 17.179], [-9.222, -8.329, 17.175], [-5.209, -5.934, 17.169], [-1.194, -3.535, 17.202], [-5.211, -1.112, 17.233], [-3.863, -8.326, 17.68], [-7.88, -5.933, 17.668], [-3.869, -3.534, 17.689], [-7.873, -1.117, 17.709], [-7.885, -10.74, 17.721], [-5.893, -7.159, 19.192], [-1.875, -4.756, 19.206], [-5.893, -2.345, 19.22], [-5.888, -11.971, 19.23], [-9.908, -9.558, 19.206], [-7.854, -8.335, 19.196], [-3.839, -5.931, 19.196], [-7.856, -3.523, 19.21], [-3.839, -1.11, 19.236], [-3.847, -10.741, 19.203], [-5.888, -9.513, 19.207], [-9.903, -7.107, 19.198], [-5.89, -4.708, 19.199], [-1.877, -2.297, 19.226], [-9.909, -11.922, 19.224], [-3.869, -8.338, 20.716], [-7.879, -5.928, 20.711], [-3.87, -3.522, 20.73], [-7.884, -1.109, 20.737], [-7.882, -10.744, 20.737], [-5.21, -10.744, 21.217], [-9.226, -8.335, 21.21], [-5.21, -5.93, 21.205], [-1.195, -3.52, 21.218], [-5.212, -1.11, 21.235], [-6.552, -8.339, 21.701], [-2.538, -5.926, 21.699], [-6.549, -3.516, 21.71], [-2.539, -1.108, 21.728], [-10.568, -10.744, 21.715], [-4.535, -7.156, 23.21], [-8.542, -4.74, 23.207], [-4.53, -2.332, 23.246], [-4.525, -11.97, 23.24], [-8.542, -9.57, 23.221], [-10.599, -8.336, 23.214], [-6.579, -5.927, 23.216], [-2.568, -3.512, 23.226], [-6.572, -1.107, 23.241], [-6.578, -10.75, 23.238], [-4.53, -9.518, 23.226], [-8.543, -7.113, 23.204], [-4.533, -4.694, 23.219], [-8.536, -2.282, 23.227], [-8.542, -11.93, 23.248], [-6.554, -8.343, 24.738], [-2.557, -5.919, 24.716], [-6.55, -3.509, 24.74], [-2.526, -1.108, 24.767], [-10.56, -10.743, 24.746], [-5.197, -10.743, 25.251], [-9.229, -8.35, 25.215], [-5.227, -5.924, 25.232], [-1.198, -3.501, 25.22], [-5.196, -1.11, 25.294], [-3.885, -8.324, 25.726], [-7.902, -5.93, 25.665], [-3.875, -3.507, 25.754], [-7.861, -1.095, 25.746], [-7.859, -10.758, 25.747]]}}], "notes_on_the_results": {"notes": ["in cell 1 the two interfaces together are rich in the semiconductor's anions, as the search could choose among a face's endings and add atoms; a real contact with fewer to draw on could have another barrier", "in its cell the two crystals have mixed, so the interface isn't abrupt: the barrier there is that of the mixed layer found, and not of the contact's own crystal and face, and the interface energy includes the heat of that reaction, as far as this thin cell and short search let it go", "the search could add or remove atoms at the chemical potentials given, as if from a reservoir, and the interface energy includes what that gained; had the two crystals been their only source, with pure elements left over or the alloy's proportions shifted, the same cells would give 0.75 J/m², or less if those elements reacted in turn", "along (001) this ordered alloy is a stack of pure planes, and the search tried only three of each face's four endings, so which parent compound's layer meets the contact, and a surplus of up to a plane, may come from that limit or from only a slight preference"]}, "run_times": ["structure search with the learned potential PET-MAD (236 atoms): 887 s on 16 vCPUs (Intel Xeon).", "r²SCAN relaxation in our DFT code (236 atoms): 859 s on 60 vCPUs (Intel Xeon).", "r²SCAN single point in our DFT code (236 atoms): 2,229 s on 60 vCPUs (Intel Xeon)."]}